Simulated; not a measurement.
{"film": "amorphous In–Ga–Zn oxide (In:Ga:Zn = 1:2:1)", "defect": "one added H", "series": "Added H atoms in amorphous In–Ga–Zn oxide (In:Ga:Zn = 1:2:1), from site to site", "method": "Plane-wave PAW DFT in our DFT code, at the one k-point (¼, ¼, ¼) and at the film's own fixed lattice. r²SCAN found the structures, with the middle of a smooth cutoff at 330 eV in the searches and then at 540 eV. HSE06, DD-PBE0 and HISS are single points at those structures, at 510 eV. DD-PBE0 has 1/ε∞ = 0.287 of exact exchange, by the film's calculated ε∞, and HISS is a double range-separated hybrid. An even number of electrons was relaxed without spin, and then tested for a lower magnetic state in r²SCAN, but in the hybrids only at saddles with a narrow gap. \"HSE06, relaxed\" is no single point, but has each structure converged again in HSE06. At each charge DFT relaxed starting structures about the site, and for a full shell that stayed there a learned potential proposed more. The lowest form at the site was taken, which needn't be the lowest in the cell. Where hops were searched, it then settled, step by step, into any lower minimum that it reaches with its electrons kept, either over less than 0.2 eV or, if that minimum is no hop away, by a way no higher than its lowest hop. Values are for the settled form unless they say otherwise. H was searched throughout one sphere, of radius 3.5 Å about an O, so its forms lie at different places. At +1 it's a hydroxyl. At −1 it was searched as H⁻ on metal, and separately as a hydroxyl beside two electrons that metals trap within 4.2 Å of the H, and a level takes the lower of those in each method unless it says otherwise. That second search mostly began by drawing two metals together as the O between them made way. It had no learned potential, hops or settling, so how fast its form arises is unknown, and charge 0 wasn't started from it. A formation energy has the Fermi level at the conduction edge, counts O from ½O₂ and H from ½H₂ at rest, and has Kumagai and Oba's correction for a charge's images. A level (q/q′) is the Fermi level at which those charges tie. Levels are counted from the same method's conduction edge in the perfect cell, with its atoms at rest, so a negative one is in the gap and a positive one in the band. That edge is at Γ, from a 2×2×2 mesh. Electrons that spread over more than a quarter of the atoms are the band's, and give no value. Atoms' shares and charges, lengths and harmonic wavenumbers are r²SCAN's. A free energy adds the ideal gas and three modes for each atom that comes or goes, and no other change in the film's vibrations or edges. To see whether the glass itself had relaxed, each full shell's form was undone, with any missing O put back in the best of up to 25 holes. A form one hop away wasn't, and may include such a gain. It's the end of one of the lowest few hops, and others may end lower. In, Ga and Zn count as bonded to O within 2.65, 2.35 and 2.5 Å, and to H within 2.45, 2.2 and 2.25. A bond to O is broken or made if it passes that by 0.15 Å on both sides. Coordinates are in Å from the O, the vacant site, the H or the middle of two H.", "film's_making": "The film is modelled by 8 cubic, periodic and stoichiometric cells of 171 atoms, with no surface and no hydrogen of their own. A learned potential cooled each from a melt, at 10 K/ps from 1,900 to 700 K, at no pressure. r²SCAN relaxed the cells to zero pressure, though a cube keeps a shear stress of about 1 GPa, and aged them: it put a vacancy (neutral, and +2) or a proton at each O, or a hydride beside each metal atom, relaxed, undid that and relaxed again, and kept any form that was over 0.04 eV lower with no O–O or metal–metal bond. A wider search can still find lower ones. A sputtered or ALD film isn't made so, and its structure may differ.", "known_errors": "At 34 sites r²SCAN's search was repeated with twice the effort and another seed. Of their 60 forms, 49 kept their energy within 0.05 eV. Seven came out lower, by up to 0.4 eV (about 30% of r²SCAN's gap), and four higher, by up to 0.75. Forms in five compositions were relaxed again in cells eight times as large, in r²SCAN at the lower cutoff and with no new search. Some bare vacancies then gave their electrons to the band, and fell by 0.4 to 1.5 eV (30% of r²SCAN's gap or more), so the small cell can hold forms that a film wouldn't. They were all three neutral ones whose filled level lay within 0.3 eV of the conduction edge, three of 13 from there to 0.7, and seven of nine at +1 within 0.6, but none of 13 deeper forms. With electrons kept at the defect, 39 levels moved by 0.05 eV (root mean square; 4% of that gap), and 81 formation energies by 0.06, but 20 others, in which more than five atoms move over 0.5 Å, by 0.18 (15%). At the same structures, 16 r²SCAN levels differed in VASP by 0.04 eV, and 40 formation energies by 0.07 (root mean squares; 3 and 5% of the gap). From each method's conduction edge, 29 levels lay on average 0.57 eV higher in r²SCAN than in the RPA with G₀W₀'s edge, and 0.40 higher in HSE06 (19 and 14% of G₀W₀'s gap). DD-PBE0's and HISS's differed from the RPA's by 2 and 5% of it (root mean squares), though their gaps are 17% wider. Those tests were made before the hydroxyl was searched at −1. With about twice the starts its energy stayed within 0.05 eV at 17 of 24 sites, fell at six, by up to 0.3 eV (about 25% of r²SCAN's gap), and rose at one, by 0.4. A site then also starts from the whole cell's other minima, which lowered about one in eight, by a median of 0.3 eV and up to 1.2. Others may be missed by as much. In cells eight times as large, 20 forms with two electrons trapped beside one H were relaxed again too. Five of the nine whose filled level lay over r²SCAN's conduction edge or within 0.3 eV of it gave them to the band, but none of 11 deeper ones. With their electrons kept, their levels moved by 0.05 eV (root mean square; 3% of r²SCAN's gap). With the hydroxyl, 13 r²SCAN levels differed in VASP by 0.02 eV (2% of the gap), and 11 lay on average 0.57 eV over the RPA's, HSE06's 0.36 over, DD-PBE0's 0.04 under and HISS's 0.06 over (19, 12, 1 and 2% of G₀W₀'s gap). The correction for images puts its whole charge at the H, which by a model of two point charges lowers its level by about 0.02 eV.", "lab_check": "We found no measured thermodynamic level or formation energy of this defect in an amorphous film, so those and their trends with composition are unchecked. r²SCAN and HSE06 make H a shallow donor in crystalline ZnO, In₂O₃ and β-Ga₂O₃, as H or muonium is observed to be, while DD-PBE0 and HISS put its (+1/−1) level 0.3 eV under β-Ga₂O₃'s conduction edge. In dense amorphous InGaZnO₄ each method makes the lowest H⁺ stabler than the lowest H⁻ up to the conduction edge, in all eight cells, and in HSE06 no neutral atom was stable at any of 58 sites, as measured carriers and muons imply. A hydroxyl beside two trapped electrons, which was searched after that check, is stabler than the cell's lowest H⁺ at the edge in one of them in DD-PBE0 and HISS, and in none in r²SCAN or HSE06. With no bar set, H⁻'s filled level there (at the 50 or so sites where it stood out from the valence band) was on average 27% shallower in HSE06 than a measured state that grows with H but may be OH's, and 3 to 6% deeper in HISS and DD-PBE0. Five of hydrogen's harmonic wavenumbers in crystalline ZnO and In₂O₃ were 5.3% from measured ones in r²SCAN (root mean square, with the stretches' anharmonicity taken out), which just misses our bar of 5%. HSE06's gap of amorphous InGaZnO₄ is 21% under measured ones, and DD-PBE0's and HISS's are 8 to 9% over.", "cell": {"atoms": "In18 Ga36 Zn18 O99", "side_Å": 12.93, "film's_density_g/cm³": 5.66}, "site": "cell 8, site 164, an O that was chosen at random, apart from its cell's others, but its defect then led to a lower form of the cell, in which it needn't be a typical one", "cell's_gap_eV": {"r²SCAN": 1.69, "HSE06": 2.83, "DD-PBE0": 3.9, "HISS": 3.79, "HSE06, relaxed": 2.87}, "calculated_static_permittivity_in_the_correction": 12.2, "charges": [{"charge": "+1", "starting_structures": "57, of which 10 went to another place or bonding", "hydrogen_is": "a hydroxyl", "hydrogen": [{"nearest_O_Å": 0.994, "next_O_Å": 1.81, "between_those_O_Å": 2.74, "nearest_O's_metals": "Ga at 2.03 Å (5 O), Zn at 2.04 Å (4 O), In at 2.16 Å (6 O)", "Bader_charge_e": 0.64}], "from_the_chosen_site_Å": 2.85, "film's_change": {"furthest_move": "O by 1.15 Å", "move_over_0.5_Å": "2 O", "bonds_broken": "1 Ga–O and 1 Zn–O", "bonds_made": "1 In–O and 2 Zn–O"}, "atoms_within_3.5_Å_xyz": "H 0.00 0.00 0.00; O 0.47 -0.86 -0.15; O -1.49 1.01 0.20; Zn -0.97 -1.86 -1.20; Ga 0.24 -1.98 1.52; O 1.97 1.59 0.19; In 2.44 -0.49 -0.96; O -1.56 -2.10 0.75; O 0.84 -0.65 2.58; Zn -2.70 -0.43 0.77; O -1.36 -0.46 -2.51; Zn 2.21 0.57 1.79; Zn -2.30 1.11 -1.60; O 1.56 -0.31 -2.80; Ga -2.15 2.64 0.80", "H's_wavenumbers_cm⁻¹": [3196, 1056, 1012], "formation_energy_eV": {"r²SCAN": -0.57, "HSE06": -0.3, "DD-PBE0": 0.16, "HISS": 0.14, "HSE06, relaxed": -0.26}, "of_which_the_images'_correction_in_r²SCAN_eV": 0.12, "to_add_for_a_free_energy_eV": {"for its H, against 0.05 bar of H₂": {"100 °C": 0.44}}}, {"charge": "0", "searched_without": "any start from the hydroxyl beside trapped electrons, which with one electron may be a form too, and the lowest", "starting_structures": "2, of which 1 trapped their charge elsewhere in the film and 1 gave electrons to the conduction band", "no_form": "r²SCAN found none here, and the hybrids weren't tried."}, {"charge": "−1", "searched_as": "H⁻ on metal", "starting_structures": "45, of which 5 went to another place or bonding and 7 gave electrons to the conduction band", "hydrogen_is": "H on metal", "hydrogen": [{"nearest_O_Å": 2.62, "its_metals": "Zn at 1.60 Å (3 O), Zn at 1.77 Å (3 O)", "Bader_charge_e": -0.44}], "from_the_chosen_site_Å": 2.95, "film's_change": {"furthest_move": "Zn by 0.76 Å", "move_over_0.5_Å": "3 Zn", "bonds_broken": "1 Ga–O and 2 Zn–O", "bonds_made": "1 Zn–O"}, "atoms_within_3.5_Å_xyz": "H 0.00 0.00 0.00; Zn -0.66 -1.15 0.90; Zn 0.29 0.22 -1.73; O 1.04 1.99 -1.34; O 1.56 -1.37 -1.90; Zn 2.25 1.80 0.09; O -2.36 0.17 1.72; O -2.34 -1.58 -0.97; O -0.15 -2.99 0.15; O -0.34 -1.39 2.80; O -1.21 0.32 -2.91; O 1.73 1.97 1.94; In -2.20 2.26 1.10; Ga 1.18 -3.05 -1.14; O -1.89 2.79 -0.85; Zn -3.47 -0.30 0.06", "H's_wavenumbers_cm⁻¹": [1732, 803, 511], "highest_filled_Kohn–Sham_level_with_over_8%_on_H,_where_near_or_over_the_valence_edge_eV": {"HSE06": -2.75, "DD-PBE0": -3.81, "HISS": -3.55, "HSE06, relaxed": -2.78}, "formation_energy_eV": {"r²SCAN": 0.14, "HSE06": -0.04, "DD-PBE0": -0.52, "HISS": -0.55, "HSE06, relaxed": -0.07}, "of_which_the_images'_correction_in_r²SCAN_eV": 0.11, "to_add_for_a_free_energy_eV": {"for its H, against 0.05 bar of H₂": {"100 °C": 0.3}}}, {"charge": "−1", "searched_as": "a hydroxyl beside two trapped electrons", "starting_structures": "94, of which 18 gave electrons to the conduction band, 25 went to another place or bonding and 3 trapped their charge elsewhere in the film", "hydrogen_is": "a hydroxyl", "hydrogen": [{"nearest_O_Å": 0.967, "next_O_Å": 2.52, "between_those_O_Å": 3.28, "nearest_O's_metals": "Zn at 1.93 Å (6 O), Zn at 2.02 Å (5 O)", "Bader_charge_e": 0.55}], "trapped_electrons": {"of_the_highest_filled_level": "Ga with 3 O has 20% (and gains 0.63 e), In with 4 O has 18% (and gains 0.59 e)", "closest_of_those_metals": "Ga–In at 2.60 Å, against 3.04 in the perfect film"}, "from_the_chosen_site_Å": 2.98, "film's_change": {"furthest_move": "O by 2.76 Å", "move_over_0.5_Å": "4 O, 1 Ga and 1 Zn", "bonds_broken": "3 In–O, 3 Ga–O and 1 Zn–O", "bonds_made": "2 In–O, 1 Ga–O and 3 Zn–O"}, "atoms_within_3.5_Å_xyz": "H 0.00 0.00 0.00; O -0.83 0.19 -0.45; Zn -2.04 -1.04 0.41; Zn 1.25 1.99 -0.50; O 2.44 0.44 -0.46; Zn -0.66 0.56 -2.42; Ga 2.14 -1.25 -1.27; O 0.90 2.34 1.37; O 0.58 -1.42 -2.46; O -1.43 -1.21 2.28; O 1.97 -0.36 2.26; O 0.06 2.33 -1.93; O -1.28 -2.79 -0.59; Ga -2.00 0.42 2.84", "H's_wavenumbers_cm⁻¹": [3714, 920, 533], "trapped_electrons'_Kohn–Sham_level_eV": {"r²SCAN": -1.08, "HSE06": -1.8, "DD-PBE0": -2.77, "HISS": -2.44, "HSE06, relaxed": -1.81}, "formation_energy_eV": {"r²SCAN": 0.27, "HSE06": 0.1, "DD-PBE0": -0.32, "HISS": -0.1, "HSE06, relaxed": 0.07}, "of_which_the_images'_correction_in_r²SCAN_eV": 0.11, "relaxed_at_+1,_in_r²SCAN_at_the_lower_cutoff": {"over_the_form_given_at_+1_eV": 1.29, "film's_furthest_atom_from_its_first_place_Å": 3.05}}], "level_(+1/−1)_from_the_conduction_edge_eV": {"r²SCAN": 0.35, "HSE06": 0.13, "DD-PBE0": -0.34, "HISS": -0.34, "HSE06, relaxed": 0.1}, "that_level_with_each_form_at_−1_eV": {"searched as H⁻ on metal": {"r²SCAN": 0.35, "HSE06": 0.13, "DD-PBE0": -0.34, "HISS": -0.34, "HSE06, relaxed": 0.1}, "searched as a hydroxyl beside two trapped electrons": {"r²SCAN": 0.42, "HSE06": 0.2, "DD-PBE0": -0.24, "HISS": -0.12, "HSE06, relaxed": 0.17}}, "stable_charge_at_the_conduction_edge,_before_any_hop": {"r²SCAN": "+1", "HSE06": "+1", "DD-PBE0": "−1", "HISS": "−1", "HSE06, relaxed": "+1"}, "those_methods_agree_on_it": false, "notes": ["Adding this defect and undoing it lowered the cell by 0.63 eV in r²SCAN, so the search began again from the lower cell, in which the chosen O may have moved, and all values are counted from that.", "In the first form at −1, the film doesn't go back once the defect is undone, but in r²SCAN stays 0.05 eV over where it began.", "In the second form at −1, the film doesn't go back once the defect is undone, but in r²SCAN stays 1.00 eV over where it began."], "note_on_the_runs": "A run of rough relaxations has up to four, with the time of all and the steps of the longest.", "run_times": ["rough r²SCAN relaxations of a search, in our DFT code, 122 runs (171 to 172 atoms): 32 to 707 s each on 8 vCPUs (AMD EPYC, Intel Xeon).", "relaxations with a learned potential, and not DFT, 8 runs (172 atoms): 4 to 7 s each on one shared H100.", "r²SCAN relaxation and single point, in our DFT code, 9 runs (171 to 172 atoms): 167 to 334 s each on 8 vCPUs (AMD EPYC, Intel Xeon).", "single points in HSE06, DD-PBE0, HISS, with the search for lower states, in our DFT code, 3 runs (171 to 172 atoms): 39 to 55 s each on one H200.", "HSE06 relaxation and single point, in our DFT code, 3 runs (171 to 172 atoms): 21 to 31 s each on one H200.", "r²SCAN force constants by finite differences, in our DFT code, 3 runs (172 atoms): 255 to 853 s each on 8 vCPUs (AMD EPYC, Intel Xeon).", "the molecule H₂ in each method, in our DFT code (2 atoms): 43 s on one H200.", "rough r²SCAN relaxations of a search, in our DFT code, 27 runs (171 to 172 atoms): 120 to 1,899 s each on 4 vCPUs (AMD EPYC, Intel Xeon).", "single points in HSE06, DD-PBE0, HISS, with the search for lower states, in our DFT code (172 atoms): 43 s on one H100.", "HSE06 relaxation and single point, in our DFT code (172 atoms): 28 s on one H100.", "single points in r²SCAN, HSE06, DD-PBE0, HISS, with the search for lower states, in our DFT code (171 atoms): 132 s on one H200.", "single points in HSE06, with the search for lower states, in our DFT code (171 atoms): 41 s on one H200."]}